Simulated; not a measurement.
{"material": "amorphous Sc₂O₃ on InGaAs₂", "family": "amorphous oxides melted in DFT on cubic channels", "design": {"channel": "InGaAs2", "host": "Sc", "guest": null, "share": 0.3, "nitrogen": 0}, "what": "one periodic stack of amorphous Sc₂O₃ and InGaAs₂(001), with two interfaces", "formula": "Ga24In24Sc58As40O99", "method": "A stack is periodic, with two abrupt interfaces on InGaAs₂(001), and has no native oxide, interlayer, hydrogen or fixed charge. Both of the channel's faces end in Ga and In. The insulator has just enough extra anions to take the electrons of the faces' cut bonds. The channel is an unstrained, ordered cell of eight atoms, and not a random alloy. The insulator was first melted and quenched between the faces by the learned potential PET-MAD. It was melted again by Langevin dynamics in r²SCAN (420 eV, Γ point, steps of 3 fs, every mass set to 25 u), for 3.6 ps at 4500 K, and cooled over 8.1 ps. The channel was held as the potential had left it, and its outer three planes were freed below 1100 K. Then r²SCAN relaxed it for up to about eight steps at one k-point, with the channel's inner planes held, and lined up the two sides by the potentials at their atoms. The insulator's edges are medians over 6 cells of the glass alone, which PET-MAD quenched and r²SCAN relaxed. They are from PBE0 with 1/ε∞ of exact exchange, in one snapshot of PET-MAD's zero-point and 300 K vibrations. The channel's edges are HSE06's at r²SCAN's lattice, with the valence edge raised as spin–orbit coupling raises r²SCAN's. The code is our DFT code, but for the channel's lattice and spin–orbit shift and the glass's ε∞, which are VASP's.", "check_against_measurements": {"summary": "This method failed its check, on eight pairs whose measured values were already known, all by internal photoemission in one group. The insulator's conduction edge over the channel's valence edge was 0.46 eV off about its mean miss (root mean square), where 0.35 was asked. The same stacks gave about 0.6 without the DFT melt, and one value for every pair would give 0.22. The edge lay 0.4 eV too low on silicon, on average, with ZrO₂'s 0.9 eV too low, and 0.4 eV too high on Ge and GaAs. Barriers for holes weren't scored. The channel's gap, which the barrier for electrons subtracts, is unchecked, as are the density, the permittivity and the bonds.", "properties": {}}, "caveats": ["The channel's faces keep much of the shape that the potential gave them. In trials, about three quarters of silicon's bonds to the insulator outlasted the DFT melt, and a third of Ge's and GaAs's. A silica-rich glass may melt only in part, as half or more of a silica layer's bonds outlasted it too.", "A stack has a gap if r²SCAN gives it over 0.3 eV at its one k-point. The others are averaged in, and the mean is unsound if they are the majority.", "By our own rule, a cell is partly crystallised if its cations' strongest Bragg peak is over half a perfect crystal's. Glassy ones have 0.15 to 0.4 of it, and some lie between.", "The hybrid's gaps of these glasses can miss those of real films by about 2 eV either way. Silica's is 9.9 eV against a measured 8.9 (Afanas'ev and Stesmans, 2000)."], "this_stack": {"electron_barrier_ev": 2.448, "hole_barrier_ev": 2.809, "r2scan_gap_at_one_k_point_ev": 1.363}, "mean_of_all_stacks": {"electron_barrier_ev": 2.383, "hole_barrier_ev": 2.874, "percent_with_a_gap": 75.0}, "partly_crystallised": false, "strongest_bragg_peak_of_the_cations": 0.177, "mean_atom_of_the_channel_faces": {"bonds_to_insulator_anions": 2.062, "bonds_to_insulator_cations": 0.125, "bonds_along_the_face": 0.0, "share_with_under_four_bonds": 0.0}, "largest_force_left_ev_angstrom": 0.337, "without_the_dft_melt": {"electron_barrier_ev": 2.598, "hole_barrier_ev": 2.659}, "share_of_face_bonds_that_outlasted_the_dft_melt": 0.26, "share_of_insulator_bonds_that_outlasted_it": 0.09, "oxygen_oxygen_bonds": 0, "structure_from_learned_potential": {"lattice_angstrom": [[11.782, 0.0, 0.0], [0.0, 11.782, 0.0], [0.0, 0.0, 32.284]], "sites_fractional": [["Ga", 0.9587, 0.9823, 0.4447], ["In", 0.2817, 0.2826, 0.446], ["Ga", 0.0247, 0.5276, 0.4568], ["In", 0.2267, 0.7554, 0.4557], ["Ga", 0.5297, 0.0127, 0.4607], ["In", 0.7436, 0.2499, 0.469], ["Ga", 0.484, 0.5027, 0.46], ["In", 0.7754, 0.751, 0.4614], ["As", 0.111, 0.3802, 0.4099], ["As", 0.3994, 0.1228, 0.4126], ["As", 0.1025, 0.8747, 0.4057], ["As", 0.3847, 0.6408, 0.4141], ["As", 0.6132, 0.3757, 0.4167], ["As", 0.8713, 0.1424, 0.4095], ["As", 0.6187, 0.8652, 0.4162], ["As", 0.8891, 0.6254, 0.4103], ["Ga", 0.9993, 0.2524, 0.3642], ["In", 0.2524, 0.0028, 0.366], ["Ga", 0.9976, 0.7467, 0.3618], ["In", 0.2545, 0.5077, 0.3666], ["Ga", 0.5072, 0.2528, 0.3658], ["In", 0.7458, 0.9985, 0.3665], ["Ga", 0.5, 0.7527, 0.3662], ["In", 0.7466, 0.4958, 0.3672], ["As", 0.1151, 0.125, 0.3193], ["As", 0.385, 0.375, 0.3193], ["As", 0.1151, 0.625, 0.3193], ["As", 0.385, 0.875, 0.3193], ["As", 0.6151, 0.125, 0.3193], ["As", 0.885, 0.375, 0.3193], ["As", 0.6151, 0.625, 0.3193], ["As", 0.885, 0.875, 0.3193], ["Ga", 0.0, 0.0, 0.2737], ["In", 0.25, 0.25, 0.2737], ["Ga", 0.0, 0.5, 0.2737], ["In", 0.25, 0.75, 0.2737], ["Ga", 0.5, 0.0, 0.2737], ["In", 0.75, 0.25, 0.2737], ["Ga", 0.5, 0.5, 0.2737], ["In", 0.75, 0.75, 0.2737], ["As", 0.1151, 0.375, 0.2281], ["As", 0.385, 0.125, 0.2281], ["As", 0.1151, 0.875, 0.2281], ["As", 0.385, 0.625, 0.2281], ["As", 0.6151, 0.375, 0.2281], ["As", 0.885, 0.125, 0.2281], ["As", 0.6151, 0.875, 0.2281], ["As", 0.885, 0.625, 0.2281], ["Ga", 0.0, 0.25, 0.1825], ["In", 0.25, 0.0, 0.1825], ["Ga", 0.0, 0.75, 0.1825], ["In", 0.25, 0.5, 0.1825], ["Ga", 0.5, 0.25, 0.1825], ["In", 0.75, 0.0, 0.1825], ["Ga", 0.5, 0.75, 0.1825], ["In", 0.75, 0.5, 0.1825], ["As", 0.1151, 0.125, 0.1369], ["As", 0.385, 0.375, 0.1369], ["As", 0.1151, 0.625, 0.1369], ["As", 0.385, 0.875, 0.1369], ["As", 0.6151, 0.125, 0.1369], ["As", 0.885, 0.375, 0.1369], ["As", 0.6151, 0.625, 0.1369], ["As", 0.885, 0.875, 0.1369], ["Ga", 0.005, 0.0005, 0.0913], ["In", 0.2474, 0.252, 0.0884], ["Ga", 0.999, 0.4971, 0.0918], ["In", 0.2521, 0.7488, 0.0913], ["Ga", 0.5034, 0.0003, 0.0915], ["In", 0.7531, 0.2455, 0.0892], ["Ga", 0.4981, 0.4994, 0.0911], ["In", 0.7482, 0.7505, 0.0899], ["As", 0.1046, 0.3745, 0.0406], ["As", 0.3866, 0.1193, 0.0437], ["As", 0.1207, 0.8761, 0.0449], ["As", 0.3893, 0.6259, 0.0426], ["As", 0.6139, 0.378, 0.0452], ["As", 0.8933, 0.1209, 0.0446], ["As", 0.618, 0.8816, 0.0454], ["As", 0.8827, 0.6166, 0.0467], ["Ga", 0.9667, 0.2651, 0.9941], ["In", 0.2869, 0.9631, 0.9994], ["Ga", 0.9976, 0.7482, 0.0049], ["In", 0.2099, 0.544, 0.0056], ["Ga", 0.5347, 0.219, 0.0049], ["In", 0.7776, 0.9787, 0.9987], ["Ga", 0.5114, 0.7554, 0.9986], ["In", 0.7442, 0.5, 0.9976], ["O", 0.8428, 0.4091, 0.6014], ["Sc", 0.6936, 0.4371, 0.6359], ["Sc", 0.58, 0.4051, 0.5475], ["O", 0.77, 0.6746, 0.5207], ["Sc", 0.4719, 0.0477, 0.8432], ["O", 0.126, 0.082, 0.5602], ["O", 0.6481, 0.0975, 0.4877], ["Sc", 0.5153, 0.79, 0.8651], ["O", 0.9008, 0.9469, 0.5669], ["Sc", 0.6435, 0.809, 0.6379], ["O", 0.3974, 0.9201, 0.8734], ["O", 0.663, 0.768, 0.8972], ["O", 0.0414, 0.1466, 0.7926], ["Sc", 0.6487, 0.5804, 0.8824], ["Sc", 0.9781, 0.82, 0.8667], ["O", 0.2023, 0.9036, 0.7904], ["Sc", 0.5952, 0.6713, 0.5554], ["O", 0.1564, 0.1873, 0.8736], ["O", 0.6593, 0.4789, 0.7467], ["Sc", 0.2776, 0.1054, 0.5889], ["O", 0.6151, 0.3057, 0.6046], ["O", 0.9297, 0.4942, 0.77], ["Sc", 0.8782, 0.1177, 0.7809], ["Sc", 0.3399, 0.6056, 0.5819], ["O", 0.3585, 0.4205, 0.4755], ["Sc", 0.6962, 0.216, 0.8398], ["O", 0.0137, 0.6944, 0.8223], ["Sc", 0.9177, 0.8813, 0.7044], ["Sc", 0.0869, 0.6201, 0.5411], ["O", 0.6034, 0.0852, 0.8847], ["Sc", 0.1639, 0.0631, 0.8236], ["O", 0.1043, 0.8731, 0.6959], ["O", 0.2185, 0.9764, 0.9407], ["Sc", 0.087, 0.2521, 0.6076], ["O", 0.3918, 0.8334, 0.972], ["O", 0.2318, 0.8599, 0.5088], ["O", 0.2002, 0.3569, 0.8058], ["Sc", 0.7775, 0.7253, 0.9422], ["O", 0.0088, 0.7735, 0.5318], ["O", 0.8686, 0.1643, 0.5129], ["O", 0.4289, 0.283, 0.7479], ["Sc", 0.3448, 0.1974, 0.7054], ["Sc", 0.8635, 0.7699, 0.5646], ["Sc", 0.547, 0.5779, 0.779], ["O", 0.5261, 0.2356, 0.8364], ["O", 0.999, 0.4588, 0.8766], ["O", 0.4257, 0.4644, 0.804], ["O", 0.0065, 0.2929, 0.5563], ["O", 0.7441, 0.0916, 0.6617], ["O", 0.3327, 0.7835, 0.681], ["O", 0.8661, 0.3682, 0.9699], ["O", 0.5214, 0.2452, 0.9484], ["Sc", 0.6783, 0.1564, 0.9348], ["Sc", 0.3762, 0.2908, 0.8084], ["Sc", 0.4297, 0.3209, 0.6224], ["O", 0.9643, 0.509, 0.509], ["O", 0.6813, 0.7073, 0.7713], ["Sc", 0.0922, 0.2966, 0.7589], ["O", 0.2662, 0.2789, 0.5881], ["Sc", 0.0624, 0.1814, 0.5148], ["O", 0.0623, 0.3864, 0.6436], ["Sc", 0.4652, 0.6256, 0.673], ["Sc", 0.7909, 0.0214, 0.5243], ["O", 0.4225, 0.5961, 0.7363], ["Sc", 0.8263, 0.5125, 0.5451], ["O", 0.7718, 0.0061, 0.9329], ["O", 0.8415, 0.9129, 0.4767], ["O", 0.1555, 0.4607, 0.7325], ["Sc", 0.3076, 0.3724, 0.5358], ["O", 0.2785, 0.6197, 0.8224], ["O", 0.0261, 0.1848, 0.9525], ["O", 0.6693, 0.5345, 0.582], ["O", 0.1949, 0.7117, 0.5894], ["O", 0.1344, 0.6224, 0.4786], ["Sc", 0.559, 0.3488, 0.7115], ["O", 0.3978, 0.7007, 0.8971], ["Sc", 0.3766, 0.5454, 0.8675], ["Sc", 0.0833, 0.9236, 0.5346], ["O", 0.6264, 0.6974, 0.6853], ["Sc", 0.1761, 0.7468, 0.8166], ["O", 0.9027, 0.72, 0.727], ["O", 0.7036, 0.0967, 0.5742], ["O", 0.525, 0.4781, 0.8971], ["O", 0.8765, 0.824, 0.98], ["O", 0.9192, 0.1825, 0.619], ["O", 0.451, 0.1361, 0.5966], ["O", 0.486, 0.2759, 0.5253], ["Sc", 0.7361, 0.8563, 0.7906], ["O", 0.0605, 0.9743, 0.8664], ["O", 0.5644, 0.5394, 0.5067], ["O", 0.3157, 0.3349, 0.6696], ["O", 0.2179, 0.5084, 0.9009], ["O", 0.6636, 0.1325, 0.9953], ["O", 0.7761, 0.5034, 0.8536], ["O", 0.9328, 0.2607, 0.7309], ["Sc", 0.8084, 0.3808, 0.7455], ["Sc", 0.173, 0.3577, 0.8685], ["Sc", 0.8589, 0.204, 0.6776], ["O", 0.7689, 0.2609, 0.7867], ["Sc", 0.0357, 0.6097, 0.734], ["O", 0.301, 0.578, 0.6465], ["O", 0.8211, 0.5229, 0.6768], ["O", 0.836, 0.9603, 0.7538], ["Sc", 0.2385, 0.8505, 0.7318], ["O", 0.1567, 0.7594, 0.884], ["O", 0.2101, 0.2528, 0.5032], ["Sc", 0.3895, 0.9253, 0.654], ["O", 0.505, 0.6983, 0.6167], ["O", 0.6408, 0.6829, 0.9803], ["Sc", 0.4958, 0.3171, 0.8942], ["O", 0.7457, 0.3592, 0.5244], ["O", 0.9299, 0.6997, 0.9066], ["O", 0.7922, 0.0784, 0.8336], ["O", 0.178, 0.1943, 0.724], ["O", 0.074, 0.6054, 0.6713], ["Sc", 0.1002, 0.0797, 0.9154], ["O", 0.5965, 0.9183, 0.8261], ["O", 0.5011, 0.2132, 0.6738], ["O", 0.7615, 0.5469, 0.9341], ["O", 0.4284, 0.4496, 0.5782], ["O", 0.3197, 0.935, 0.5974], ["O", 0.5332, 0.4584, 0.6652], ["Sc", 0.8397, 0.2579, 0.5686], ["O", 0.1004, 0.6527, 0.9726], ["Sc", 0.5999, 0.1245, 0.6341], ["O", 0.5414, 0.6411, 0.8375], ["O", 0.6922, 0.8036, 0.5784], ["O", 0.9332, 0.6169, 0.5848], ["O", 0.4278, 0.7126, 0.5406], ["O", 0.3073, 0.0091, 0.7009], ["Sc", 0.3003, 0.8336, 0.9138], ["O", 0.7256, 0.316, 0.6916], ["Sc", 0.5429, 0.1308, 0.5423], ["O", 0.5529, 0.9515, 0.6467], ["Sc", 0.7257, 0.9601, 0.8748], ["Sc", 0.369, 0.8665, 0.5426], ["O", 0.8234, 0.858, 0.6516], ["O", 0.0499, 0.0246, 0.4876], ["O", 0.1795, 0.6906, 0.7531], ["Sc", 0.7496, 0.6362, 0.7194], ["O", 0.333, 0.1161, 0.8165], ["O", 0.4646, 0.9897, 0.5138], ["Sc", 0.29, 0.531, 0.7702], ["Sc", 0.8461, 0.4137, 0.908], ["Sc", 0.09, 0.6158, 0.9099], ["O", 0.1814, 0.124, 0.6391], ["Sc", 0.9229, 0.5493, 0.8293], ["Sc", 0.1978, 0.4539, 0.6718], ["O", 0.7323, 0.2865, 0.8954], ["O", 0.2225, 0.5139, 0.551], ["Sc", 0.1286, 0.0567, 0.6896], ["O", 0.3454, 0.347, 0.8713], ["Sc", 0.9473, 0.5157, 0.6362], ["Sc", 0.855, 0.0115, 0.6242], ["O", 0.8265, 0.8505, 0.8418], ["O", 0.9583, 0.0437, 0.6805], ["Sc", 0.1915, 0.7163, 0.6491]]}, "structure_after_r2scan_melt": {"lattice_angstrom": [[11.782, 0.0, 0.0], [0.0, 11.782, 0.0], [0.0, 0.0, 32.284]], "sites_fractional": [["Ga", 0.9781, 0.9967, 0.4519], ["In", 0.2566, 0.2767, 0.4678], ["Ga", 0.9913, 0.4948, 0.457], ["In", 0.2174, 0.7116, 0.455], ["Ga", 0.5204, 0.0239, 0.4661], ["In", 0.7684, 0.277, 0.4645], ["Ga", 0.4671, 0.4928, 0.4696], ["In", 0.7652, 0.7695, 0.4606], ["As", 0.1093, 0.3653, 0.4129], ["As", 0.3919, 0.1396, 0.4204], ["As", 0.1134, 0.8739, 0.4128], ["As", 0.3851, 0.6192, 0.415], ["As", 0.6087, 0.3868, 0.4224], ["As", 0.8742, 0.1369, 0.41], ["As", 0.6051, 0.8747, 0.4171], ["As", 0.8837, 0.6337, 0.4116], ["Ga", 0.997, 0.2477, 0.3644], ["In", 0.2569, 0.0127, 0.3699], ["Ga", 0.0005, 0.7512, 0.3642], ["In", 0.2451, 0.4929, 0.367], ["Ga", 0.5008, 0.2556, 0.3687], ["In", 0.7402, 0.9975, 0.3685], ["Ga", 0.4978, 0.7543, 0.3681], ["In", 0.7454, 0.5018, 0.3693], ["As", 0.1151, 0.125, 0.3193], ["As", 0.385, 0.375, 0.3193], ["As", 0.1151, 0.625, 0.3193], ["As", 0.385, 0.875, 0.3193], ["As", 0.6151, 0.125, 0.3193], ["As", 0.885, 0.375, 0.3193], ["As", 0.6151, 0.625, 0.3193], ["As", 0.885, 0.875, 0.3193], ["Ga", 0.0, 0.0, 0.2737], ["In", 0.25, 0.25, 0.2737], ["Ga", 0.0, 0.5, 0.2737], ["In", 0.25, 0.75, 0.2737], ["Ga", 0.5, 0.0, 0.2737], ["In", 0.75, 0.25, 0.2737], ["Ga", 0.5, 0.5, 0.2737], ["In", 0.75, 0.75, 0.2737], ["As", 0.1151, 0.375, 0.2281], ["As", 0.385, 0.125, 0.2281], ["As", 0.1151, 0.875, 0.2281], ["As", 0.385, 0.625, 0.2281], ["As", 0.6151, 0.375, 0.2281], ["As", 0.885, 0.125, 0.2281], ["As", 0.6151, 0.875, 0.2281], ["As", 0.885, 0.625, 0.2281], ["Ga", 0.0, 0.25, 0.1825], ["In", 0.25, 0.0, 0.1825], ["Ga", 0.0, 0.75, 0.1825], ["In", 0.25, 0.5, 0.1825], ["Ga", 0.5, 0.25, 0.1825], ["In", 0.75, 0.0, 0.1825], ["Ga", 0.5, 0.75, 0.1825], ["In", 0.75, 0.5, 0.1825], ["As", 0.1151, 0.125, 0.1369], ["As", 0.385, 0.375, 0.1369], ["As", 0.1151, 0.625, 0.1369], ["As", 0.385, 0.875, 0.1369], ["As", 0.6151, 0.125, 0.1369], ["As", 0.885, 0.375, 0.1369], ["As", 0.6151, 0.625, 0.1369], ["As", 0.885, 0.875, 0.1369], ["Ga", 0.0078, 0.0006, 0.0888], ["In", 0.2516, 0.252, 0.0862], ["Ga", 0.9942, 0.5068, 0.0884], ["In", 0.2582, 0.7388, 0.0909], ["Ga", 0.5108, 0.9969, 0.0912], ["In", 0.7562, 0.2454, 0.0846], ["Ga", 0.5003, 0.4944, 0.0889], ["In", 0.7534, 0.7482, 0.0884], ["As", 0.1161, 0.3962, 0.0415], ["As", 0.4045, 0.1184, 0.0447], ["As", 0.1366, 0.8807, 0.0441], ["As", 0.3812, 0.6099, 0.0405], ["As", 0.6257, 0.3807, 0.0378], ["As", 0.9032, 0.121, 0.0371], ["As", 0.6185, 0.8722, 0.0426], ["As", 0.888, 0.6305, 0.0369], ["Ga", 0.9995, 0.2903, 0.9919], ["In", 0.316, 0.9546, 0.0005], ["Ga", 0.0154, 0.7665, 0.9967], ["In", 0.2096, 0.5417, 0.9864], ["Ga", 0.5497, 0.2081, 0.9981], ["In", 0.775, 0.9676, 0.9938], ["Ga", 0.5073, 0.7322, 0.9997], ["In", 0.7477, 0.5129, 0.985], ["O", 0.7344, 0.9924, 0.5702], ["Sc", 0.5868, 0.4642, 0.8142], ["Sc", 0.4367, 0.2067, 0.647], ["O", 0.862, 0.2269, 0.6952], ["Sc", 0.1793, 0.9902, 0.852], ["O", 0.6538, 0.0764, 0.4851], ["O", 0.4212, 0.0085, 0.5133], ["Sc", 0.7927, 0.9531, 0.7949], ["O", 0.8587, 0.9159, 0.4786], ["Sc", 0.6643, 0.5905, 0.5529], ["O", 0.6173, 0.7883, 0.7423], ["O", 0.3718, 0.0123, 0.7583], ["O", 0.1904, 0.8737, 0.8027], ["Sc", 0.5985, 0.6451, 0.9092], ["Sc", 0.8716, 0.6964, 0.8533], ["O", 0.4665, 0.8561, 0.5858], ["Sc", 0.326, 0.5256, 0.6426], ["O", 0.1521, 0.1241, 0.8066], ["O", 0.719, 0.2763, 0.8951], ["Sc", 0.1837, 0.3099, 0.5811], ["O", 0.5173, 0.114, 0.5975], ["O", 0.5122, 0.1641, 0.8024], ["Sc", 0.4304, 0.4224, 0.5595], ["Sc", 0.1923, 0.587, 0.5398], ["O", 0.3486, 0.2743, 0.5972], ["Sc", 0.9357, 0.0835, 0.7248], ["O", 0.8701, 0.7914, 0.8002], ["Sc", 0.6888, 0.1805, 0.6832], ["Sc", 0.5673, 0.4491, 0.6669], ["O", 0.2198, 0.9272, 0.7045], ["Sc", 0.3645, 0.8584, 0.9104], ["O", 0.3582, 0.9795, 0.857], ["O", 0.7913, 0.0996, 0.8286], ["Sc", 0.8586, 0.9802, 0.6163], ["O", 0.1813, 0.8774, 0.9015], ["O", 0.8965, 0.8159, 0.6196], ["O", 0.4913, 0.2493, 0.946], ["Sc", 0.601, 0.7356, 0.8156], ["O", 0.1138, 0.1338, 0.7178], ["O", 0.6389, 0.6922, 0.6064], ["O", 0.2476, 0.4366, 0.8442], ["Sc", 0.1891, 0.0065, 0.7578], ["Sc", 0.289, 0.7251, 0.8137], ["Sc", 0.5727, 0.3768, 0.9165], ["O", 0.5107, 0.3464, 0.8599], ["O", 0.1064, 0.6671, 0.8262], ["O", 0.0986, 0.2706, 0.949], ["O", 0.8407, 0.2691, 0.6018], ["O", 0.9839, 0.9822, 0.5752], ["O", 0.3295, 0.6163, 0.7686], ["O", 0.8643, 0.3407, 0.9652], ["O", 0.7121, 0.7326, 0.8673], ["Sc", 0.7985, 0.1938, 0.941], ["Sc", 0.3586, 0.3095, 0.8244], ["Sc", 0.5943, 0.9695, 0.6049], ["O", 0.7279, 0.6787, 0.5108], ["O", 0.8453, 0.5562, 0.5917], ["Sc", 0.833, 0.4022, 0.8721], ["O", 0.6115, 0.2858, 0.641], ["Sc", 0.0591, 0.8287, 0.5882], ["O", 0.4264, 0.3387, 0.6922], ["Sc", 0.4848, 0.7467, 0.632], ["Sc", 0.4098, 0.1597, 0.5516], ["O", 0.6609, 0.2916, 0.7335], ["Sc", 0.0012, 0.5374, 0.6101], ["O", 0.4808, 0.5196, 0.9242], ["O", 0.1168, 0.8349, 0.6448], ["O", 0.942, 0.2163, 0.7749], ["Sc", 0.0355, 0.5296, 0.7092], ["O", 0.7182, 0.0264, 0.6533], ["O", 0.0729, 0.7212, 0.7269], ["O", 0.5225, 0.5946, 0.8494], ["O", 0.3212, 0.0799, 0.657], ["O", 0.108, 0.5765, 0.485], ["Sc", 0.1214, 0.2534, 0.7661], ["O", 0.009, 0.9898, 0.8533], ["Sc", 0.6436, 0.9219, 0.8858], ["Sc", 0.1038, 0.072, 0.5486], ["O", 0.2895, 0.2941, 0.7662], ["Sc", 0.973, 0.8038, 0.6798], ["O", 0.5482, 0.8886, 0.6604], ["O", 0.514, 0.5418, 0.5228], ["O", 0.6274, 0.6647, 0.9718], ["O", 0.5676, 0.0768, 0.8774], ["O", 0.8894, 0.4111, 0.4879], ["O", 0.1995, 0.9316, 0.5623], ["O", 0.7712, 0.0116, 0.7384], ["Sc", 0.4018, 0.9726, 0.6982], ["O", 0.5272, 0.8099, 0.8997], ["O", 0.6924, 0.5641, 0.6804], ["O", 0.2937, 0.2233, 0.8769], ["O", 0.3932, 0.8089, 0.9723], ["O", 0.6789, 0.1298, 0.9812], ["O", 0.739, 0.3605, 0.8184], ["O", 0.6424, 0.5972, 0.7791], ["Sc", 0.467, 0.6961, 0.7407], ["Sc", 0.6486, 0.1962, 0.8421], ["Sc", 0.8665, 0.3815, 0.5511], ["O", 0.8028, 0.771, 0.6936], ["Sc", 0.7502, 0.6303, 0.7318], ["O", 0.9633, 0.6287, 0.6626], ["O", 0.0059, 0.9513, 0.7567], ["O", 0.7676, 0.9592, 0.9249], ["Sc", 0.3551, 0.5334, 0.8843], ["O", 0.967, 0.78, 0.8925], ["O", 0.3437, 0.4163, 0.4947], ["Sc", 0.2302, 0.7482, 0.6848], ["O", 0.4427, 0.7921, 0.7994], ["O", 0.3607, 0.0159, 0.9414], ["Sc", 0.4658, 0.9888, 0.8095], ["O", 0.275, 0.7288, 0.5172], ["O", 0.914, 0.5352, 0.8471], ["O", 0.0127, 0.3279, 0.86], ["O", 0.1009, 0.1802, 0.6124], ["O", 0.0909, 0.4324, 0.7667], ["Sc", 0.4194, 0.1284, 0.9046], ["O", 0.2283, 0.2066, 0.532], ["O", 0.9681, 0.0045, 0.6691], ["O", 0.108, 0.6769, 0.9613], ["O", 0.4822, 0.4915, 0.6158], ["O", 0.3902, 0.7935, 0.7009], ["O", 0.5162, 0.28, 0.5414], ["Sc", 0.7935, 0.0432, 0.5157], ["O", 0.9357, 0.8825, 0.9723], ["Sc", 0.151, 0.0405, 0.6622], ["O", 0.4667, 0.4037, 0.778], ["O", 0.022, 0.0801, 0.497], ["O", 0.0273, 0.4148, 0.6593], ["O", 0.087, 0.6599, 0.5776], ["O", 0.5251, 0.1181, 0.6986], ["Sc", 0.9403, 0.9477, 0.9122], ["O", 0.2177, 0.5426, 0.6919], ["Sc", 0.6676, 0.2609, 0.576], ["O", 0.4518, 0.5582, 0.6996], ["Sc", 0.0392, 0.7988, 0.7824], ["Sc", 0.3448, 0.8717, 0.5429], ["O", 0.0367, 0.4022, 0.5705], ["O", 0.7925, 0.2192, 0.5257], ["O", 0.6374, 0.9154, 0.8203], ["Sc", 0.8205, 0.3335, 0.7541], ["O", 0.9194, 0.1235, 0.9075], ["O", 0.3217, 0.6872, 0.6326], ["Sc", 0.0765, 0.4899, 0.8234], ["Sc", 0.1648, 0.3297, 0.9001], ["Sc", 0.1246, 0.7228, 0.8985], ["O", 0.6991, 0.4159, 0.5577], ["Sc", 0.9542, 0.1486, 0.8434], ["Sc", 0.9619, 0.2686, 0.6432], ["O", 0.2286, 0.484, 0.9253], ["O", 0.2654, 0.4739, 0.5808], ["Sc", 0.4916, 0.2435, 0.7445], ["O", 0.7161, 0.4971, 0.9143], ["Sc", 0.6874, 0.8976, 0.7007], ["Sc", 0.7872, 0.6649, 0.6358], ["O", 0.3024, 0.6975, 0.8775], ["O", 0.8677, 0.4994, 0.7404], ["Sc", 0.3377, 0.4625, 0.7374]]}, "structure_after_r2scan": {"lattice_angstrom": [[11.782, 0.0, 0.0], [0.0, 11.782, 0.0], [0.0, 0.0, 32.284]], "sites_fractional": [["Ga", 0.9783, 0.9874, 0.4537], ["In", 0.2527, 0.2719, 0.4694], ["Ga", 0.9973, 0.5002, 0.4553], ["In", 0.2148, 0.71, 0.4579], ["Ga", 0.5162, 0.0286, 0.4688], ["In", 0.7538, 0.2474, 0.4627], ["Ga", 0.4694, 0.4865, 0.4724], ["In", 0.764, 0.7667, 0.4648], ["As", 0.1141, 0.3669, 0.4139], ["As", 0.3851, 0.1365, 0.4204], ["As", 0.1101, 0.8661, 0.4133], ["As", 0.3847, 0.6191, 0.4173], ["As", 0.6077, 0.3774, 0.4219], ["As", 0.8788, 0.1284, 0.4097], ["As", 0.6044, 0.8723, 0.4196], ["As", 0.8834, 0.6348, 0.4133], ["Ga", 0.9993, 0.2482, 0.3653], ["In", 0.2537, 0.0029, 0.3701], ["Ga", 0.998, 0.7481, 0.3646], ["In", 0.2501, 0.4964, 0.3677], ["Ga", 0.5002, 0.2528, 0.3694], ["In", 0.7397, 0.9936, 0.3686], ["Ga", 0.4994, 0.7501, 0.3687], ["In", 0.7459, 0.4992, 0.37], ["As", 0.1151, 0.125, 0.3193], ["As", 0.385, 0.375, 0.3193], ["As", 0.1151, 0.625, 0.3193], ["As", 0.385, 0.875, 0.3193], ["As", 0.6151, 0.125, 0.3193], ["As", 0.885, 0.375, 0.3193], ["As", 0.6151, 0.625, 0.3193], ["As", 0.885, 0.875, 0.3193], ["Ga", 0.0, 0.0, 0.2737], ["In", 0.25, 0.25, 0.2737], ["Ga", 0.0, 0.5, 0.2737], ["In", 0.25, 0.75, 0.2737], ["Ga", 0.5, 0.0, 0.2737], ["In", 0.75, 0.25, 0.2737], ["Ga", 0.5, 0.5, 0.2737], ["In", 0.75, 0.75, 0.2737], ["As", 0.1151, 0.375, 0.2281], ["As", 0.385, 0.125, 0.2281], ["As", 0.1151, 0.875, 0.2281], ["As", 0.385, 0.625, 0.2281], ["As", 0.6151, 0.375, 0.2281], ["As", 0.885, 0.125, 0.2281], ["As", 0.6151, 0.875, 0.2281], ["As", 0.885, 0.625, 0.2281], ["Ga", 0.0, 0.25, 0.1825], ["In", 0.25, 0.0, 0.1825], ["Ga", 0.0, 0.75, 0.1825], ["In", 0.25, 0.5, 0.1825], ["Ga", 0.5, 0.25, 0.1825], ["In", 0.75, 0.0, 0.1825], ["Ga", 0.5, 0.75, 0.1825], ["In", 0.75, 0.5, 0.1825], ["As", 0.1151, 0.125, 0.1369], ["As", 0.385, 0.375, 0.1369], ["As", 0.1151, 0.625, 0.1369], ["As", 0.385, 0.875, 0.1369], ["As", 0.6151, 0.125, 0.1369], ["As", 0.885, 0.375, 0.1369], ["As", 0.6151, 0.625, 0.1369], ["As", 0.885, 0.875, 0.1369], ["Ga", 0.0049, 0.0029, 0.0879], ["In", 0.248, 0.256, 0.0857], ["Ga", 0.9955, 0.5026, 0.0879], ["In", 0.2539, 0.7444, 0.0897], ["Ga", 0.5047, 0.0, 0.091], ["In", 0.7596, 0.2465, 0.0851], ["Ga", 0.4971, 0.4942, 0.0877], ["In", 0.7506, 0.7496, 0.089], ["As", 0.106, 0.3885, 0.0374], ["As", 0.4018, 0.1251, 0.0425], ["As", 0.1274, 0.8787, 0.0432], ["As", 0.3714, 0.6087, 0.0402], ["As", 0.6203, 0.3788, 0.0379], ["As", 0.9, 0.1215, 0.0364], ["As", 0.6156, 0.8763, 0.0426], ["As", 0.8831, 0.6317, 0.0373], ["Ga", 0.0044, 0.2667, 0.9842], ["In", 0.2965, 0.968, 0.9999], ["Ga", 0.0059, 0.7681, 0.9951], ["In", 0.1991, 0.541, 0.9846], ["Ga", 0.5517, 0.2096, 0.9955], ["In", 0.7718, 0.9706, 0.9928], ["Ga", 0.4894, 0.7452, 0.0026], ["In", 0.7128, 0.5451, 0.9911], ["O", 0.7097, 0.9965, 0.5735], ["Sc", 0.5825, 0.4678, 0.8139], ["Sc", 0.4254, 0.2143, 0.6491], ["O", 0.8479, 0.232, 0.6989], ["Sc", 0.1614, 0.9824, 0.8486], ["O", 0.6549, 0.0871, 0.4848], ["O", 0.415, 0.0108, 0.5158], ["Sc", 0.7989, 0.9515, 0.8029], ["O", 0.8581, 0.9155, 0.4822], ["Sc", 0.6664, 0.589, 0.5593], ["O", 0.6054, 0.7643, 0.7474], ["O", 0.3555, 0.0103, 0.759], ["O", 0.1756, 0.8693, 0.801], ["Sc", 0.5791, 0.6547, 0.9078], ["Sc", 0.8398, 0.6738, 0.8476], ["O", 0.4417, 0.861, 0.592], ["Sc", 0.3159, 0.5227, 0.6434], ["O", 0.1258, 0.1129, 0.8084], ["O", 0.7188, 0.2834, 0.8919], ["Sc", 0.1727, 0.3122, 0.5818], ["O", 0.5008, 0.1111, 0.6011], ["O", 0.4944, 0.1744, 0.7993], ["Sc", 0.4235, 0.424, 0.5606], ["Sc", 0.1769, 0.606, 0.5447], ["O", 0.3374, 0.2809, 0.5985], ["Sc", 0.9246, 0.0885, 0.7265], ["O", 0.855, 0.772, 0.7956], ["Sc", 0.6875, 0.194, 0.6745], ["Sc", 0.5599, 0.4523, 0.6726], ["O", 0.2113, 0.9324, 0.7016], ["Sc", 0.3446, 0.8588, 0.9111], ["O", 0.3334, 0.974, 0.8572], ["O", 0.7773, 0.1064, 0.8319], ["Sc", 0.84, 0.0094, 0.6189], ["O", 0.1248, 0.8855, 0.8986], ["O", 0.8783, 0.8357, 0.626], ["O", 0.4865, 0.2484, 0.9443], ["Sc", 0.5878, 0.7407, 0.8153], ["O", 0.1063, 0.1381, 0.7203], ["O", 0.6205, 0.7006, 0.6106], ["O", 0.251, 0.4426, 0.8436], ["Sc", 0.1758, 0.0001, 0.7558], ["Sc", 0.2757, 0.7258, 0.8143], ["Sc", 0.5657, 0.3792, 0.9158], ["O", 0.5139, 0.3531, 0.8579], ["O", 0.0963, 0.6607, 0.8281], ["O", 0.1219, 0.2527, 0.9489], ["O", 0.8042, 0.2034, 0.6166], ["O", 0.947, 0.9939, 0.5683], ["O", 0.3127, 0.6185, 0.7689], ["O", 0.8832, 0.3116, 0.9493], ["O", 0.6939, 0.7391, 0.87], ["Sc", 0.7916, 0.1621, 0.9275], ["Sc", 0.3619, 0.3112, 0.8218], ["Sc", 0.577, 0.9662, 0.6115], ["O", 0.7276, 0.6815, 0.517], ["O", 0.8187, 0.5741, 0.5975], ["Sc", 0.8409, 0.408, 0.8996], ["O", 0.5942, 0.2973, 0.6369], ["Sc", 0.027, 0.8345, 0.5918], ["O", 0.4077, 0.3473, 0.6923], ["Sc", 0.4664, 0.7455, 0.637], ["Sc", 0.4004, 0.1616, 0.5546], ["O", 0.6434, 0.3215, 0.7192], ["Sc", 0.9725, 0.5388, 0.6153], ["O", 0.4712, 0.5182, 0.9237], ["O", 0.0968, 0.8378, 0.6471], ["O", 0.933, 0.2173, 0.7754], ["Sc", 0.0206, 0.5273, 0.7111], ["O", 0.7047, 0.0188, 0.659], ["O", 0.0651, 0.7142, 0.7275], ["O", 0.503, 0.6047, 0.8488], ["O", 0.3095, 0.0893, 0.6587], ["O", 0.1077, 0.5806, 0.4871], ["Sc", 0.1102, 0.2552, 0.7685], ["O", 0.9594, 0.9681, 0.8368], ["Sc", 0.6318, 0.9256, 0.8854], ["Sc", 0.0906, 0.0735, 0.5498], ["O", 0.2789, 0.2995, 0.767], ["Sc", 0.9596, 0.8138, 0.6863], ["O", 0.5344, 0.8879, 0.6679], ["O", 0.5177, 0.5328, 0.5248], ["O", 0.6037, 0.6776, 0.9709], ["O", 0.5479, 0.075, 0.8754], ["O", 0.8951, 0.41, 0.4834], ["O", 0.1788, 0.9381, 0.5682], ["O", 0.7725, 0.0044, 0.7451], ["Sc", 0.3868, 0.978, 0.6982], ["O", 0.5067, 0.8199, 0.9021], ["O", 0.681, 0.5731, 0.6857], ["O", 0.2991, 0.2276, 0.8736], ["O", 0.3716, 0.8166, 0.9738], ["O", 0.6799, 0.1354, 0.9762], ["O", 0.7027, 0.3422, 0.8034], ["O", 0.6833, 0.5997, 0.7966], ["Sc", 0.4437, 0.6995, 0.7391], ["Sc", 0.6387, 0.208, 0.8373], ["Sc", 0.8672, 0.3705, 0.5409], ["O", 0.7906, 0.7796, 0.7], ["Sc", 0.7469, 0.6386, 0.7387], ["O", 0.9459, 0.6378, 0.6659], ["O", 0.0004, 0.9305, 0.7447], ["O", 0.7622, 0.9767, 0.922], ["Sc", 0.3427, 0.5415, 0.8843], ["O", 0.9353, 0.7623, 0.8864], ["O", 0.3478, 0.4056, 0.4959], ["Sc", 0.2087, 0.7455, 0.6833], ["O", 0.4268, 0.8018, 0.7995], ["O", 0.3297, 0.0166, 0.9392], ["Sc", 0.4498, 0.9901, 0.8107], ["O", 0.268, 0.7372, 0.5209], ["O", 0.9115, 0.52, 0.8597], ["O", 0.0368, 0.3222, 0.856], ["O", 0.0937, 0.1814, 0.6128], ["O", 0.0813, 0.4319, 0.7669], ["Sc", 0.4063, 0.1308, 0.9051], ["O", 0.2177, 0.211, 0.5328], ["O", 0.9604, 0.0445, 0.6654], ["O", 0.0951, 0.6778, 0.9592], ["O", 0.4715, 0.4947, 0.6169], ["O", 0.3688, 0.7927, 0.6986], ["O", 0.5109, 0.2786, 0.5436], ["Sc", 0.7915, 0.0341, 0.5228], ["O", 0.9215, 0.8771, 0.9681], ["Sc", 0.1418, 0.0511, 0.6628], ["O", 0.4607, 0.4158, 0.7764], ["O", 0.0546, 0.0679, 0.4921], ["O", 0.9958, 0.4131, 0.6624], ["O", 0.0567, 0.666, 0.5796], ["O", 0.515, 0.1305, 0.698], ["Sc", 0.9379, 0.9315, 0.9055], ["O", 0.2021, 0.5357, 0.6916], ["Sc", 0.6581, 0.2576, 0.5783], ["O", 0.4374, 0.565, 0.6979], ["Sc", 0.0232, 0.7911, 0.7824], ["Sc", 0.3292, 0.8807, 0.5476], ["O", 0.0062, 0.3873, 0.5774], ["O", 0.8029, 0.2126, 0.5269], ["O", 0.6287, 0.9153, 0.821], ["Sc", 0.805, 0.3404, 0.7514], ["O", 0.9386, 0.1084, 0.9008], ["O", 0.3011, 0.6837, 0.6325], ["Sc", 0.0707, 0.4798, 0.8261], ["Sc", 0.17, 0.323, 0.8978], ["Sc", 0.0964, 0.717, 0.8946], ["O", 0.7109, 0.4073, 0.5601], ["Sc", 0.9494, 0.1477, 0.8382], ["Sc", 0.9484, 0.2566, 0.6443], ["O", 0.2168, 0.4842, 0.9237], ["O", 0.2479, 0.48, 0.5806], ["Sc", 0.4929, 0.2575, 0.7414], ["O", 0.7083, 0.5008, 0.9241], ["Sc", 0.6748, 0.9013, 0.7081], ["Sc", 0.7674, 0.6792, 0.6428], ["O", 0.281, 0.7066, 0.8798], ["O", 0.8618, 0.5013, 0.7413], ["Sc", 0.3166, 0.4634, 0.7378]]}, "definitions": "The barrier for holes is the channel's valence edge less the insulator's, and that for electrons is the insulator's conduction edge less the channel's. By our own rule, the glass's valence edge passes over one filled level for every 20 anions, which in oxides usually puts it 0.2 to 0.7 eV under the highest, and with nitrogen can put it further. Its conduction edge passes over up to as many empty levels that are spread over fewer than ten atoms.", "run_times": ["r²SCAN and HSE06 on the channel's crystal in our DFT code (8 atoms): 279 s on 16 vCPUs (AMD EPYC).", "melt, quench and vibrations of the glass with PET-MAD, 6 runs (105 atoms): 959 to 2,937 s each on 4 vCPUs (AMD EPYC, Intel Xeon).", "r²SCAN relaxation of the glass in our DFT code, 6 runs (105 atoms): 75 to 466 s each on 16 vCPUs (AMD EPYC, Intel Xeon).", "levels of the glass in our DFT code, once with HSE06 and twice with dielectric-dependent PBE0, 6 runs (105 atoms): 253 to 497 s each on 16 vCPUs (AMD EPYC).", "melt and quench of the insulator on the channel with PET-MAD, 4 runs (245 atoms): 587 to 1,007 s each on 16 vCPUs (AMD EPYC, Intel Xeon).", "r²SCAN dynamics of the stack in our DFT code, 156 runs (245 atoms): 959 to 4,253 s each on 16 vCPUs (AMD EPYC, Intel Xeon).", "r²SCAN relaxation of the stack in our DFT code, 8 runs (245 atoms): 270 to 1,103 s each on 16 vCPUs (AMD EPYC, Intel Xeon)."]}